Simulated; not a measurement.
{"formula": "NaPdIO6", "space_group": "P-31c", "property": "refractive index and optical absorption", "method": {"name": "r²SCAN by independent particles, moved to HSE06's gap, without excitons, local fields, phonons or spin–orbit coupling", "program": "dft", "known_error": "In our tests on 54 crystals with direct gaps over 1.2 eV, it missed the refractive index measured below the gap by 3% on average, while Abbe numbers were about a quarter too high, and absorption near the edge was often only half the measured."}, "notes": ["If p, d or f levels of I form a band edge, spin–orbit coupling mixes them, which can brighten a weak or forbidden transition, though not one that parity forbids.", "If this gap lies between the filled and the empty d levels of Pd, excitations within that shell can absorb light far below it.", "The onsets share the error of HSE06's gap. We have no test on such crystals, and in our tests on nine compounds of Pd, Pt or Ir without moments, none an oxide, fluoride or chloride, HSE06 missed the measured gap by 0.3 eV on average, either way.", "Coordinates of k are in the reciprocal axes of the conventional cell.", "The remaining notes are on the crystal's structure and ground state.", "In our tests on compounds of Rh, Ir, Pd, Pt or Au with oxygen or a halogen, the gap in r²SCAN was typically 30 to 50% narrower than HSE06's, which may itself be too wide."], "structure": {"cell": {"a": 5.13, "c": 10.242}, "sites": [["Na", "2b", 0, 0, 0], ["Pd", "2c", "1/3", "2/3", 0.25], ["I", "2d", "2/3", "1/3", 0.25], ["O", "12i", 0.015, 0.3743, 0.646]], "relaxed_in": "r²SCAN", "starting_structure": "a calculated one from the Alexandria database"}, "values": {"refractive_index_at_long_wavelengths": 2.16, "electronic_permittivity": 4.65, "refractive_index_at_589_nm": 2.27, "refractive_index_at_589_nm_by_polarisation": {"across c": 2.39, "along c": 2.0}, "birefringence_at_long_wavelengths": 0.314, "birefringence_at_589_nm": 0.386, "abbe_number": 13, "onset_of_direct_absorption_at_1_per_μm_eV": 3.46, "onset_above_band_gap_eV": 0.01, "onset_of_direct_absorption_at_10_per_μm_eV": 3.66, "direct_absorption_at_589_nm_per_μm": 0, "efficiency_of_an_ideal_solar_cell_0.5_μm_thick_by_direct_absorption_percent": 1.4}, "ground_state": {"method": "r²SCAN", "program": "dft", "energy_above_hull_meV_per_atom": 0, "magnetic_order": "none"}, "notes_on_the_results": {"notes": ["Every transition is moved up by 1.31 eV, which makes the least direct gap 3.46 eV, as in HSE06. That is also its band gap, to within 0.02 eV.", "The transition across r²SCAN's least direct gap, at a point near k = (0.59, −0.29, 0.41), is weak: its Kane energy 2|p|²/m is 0.04 eV, as a mean over polarisations (0.03 across c and 0.06 along c). That is summed over the 2 transitions within about 0.03 eV of the lowest. The first transition at that point whose mean Kane energy is 1 eV or more lies 2.58 eV higher.", "The polarisations' onsets lie close together: their spread, from where one reaches 1 per μm to where all do, is 0.01 eV.", "Up to 10 eV, the mean ε₂, smoothed by 0.1 eV, has 8 peaks, of which the lowest in energy and the most prominent are 4.8 at 4.0 eV, 6.1 at 5.4 eV, 6.5 at 6.0 eV and 5.9 at 6.5 eV."]}, "run_times": {"this_property": ["HSE06 single point with band energies (18 atoms, 48 k-points, bands at 5 k-points): 40 s on 16 vCPUs (Intel Xeon).", "r²SCAN single point with independent-particle optics (18 atoms, 75 k-points, 142 bands, k·p interpolation between the k-points): 57 s on 4 vCPUs (Intel Xeon).", "r²SCAN single point with independent-particle optics (18 atoms, 75 k-points, 1 k-point for the optics, 36 empty bands): 23 s on 4 vCPUs (Intel Xeon).", "Together these used 16 vCPU-minutes."]}}